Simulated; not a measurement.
{"formula": "Zr3N2", "space_group": "R-3m", "property": "orbital make-up of the electronic states", "method": {"name": "r²SCAN, with Löwdin's projections of the states", "program": "our DFT code", "known_error": "In our tests on 61 crystals, our DFT code and VASP agreed within 0.05 eV on a centre and 1 point on a share nine times in ten, but another choice of orbitals often changes a share by 10 to 60% of itself, and typically moves a centre by 0.1 eV, or by 0.3 for an early metal's d and 0.7 for a metal's p."}, "notes": ["Our DFT code projects the states on free atoms' orbitals, made orthogonal by Löwdin's method, and our own script averages over energy, so counts and shares are approximate.", "A shell's centre is the mean energy of the middle 80% of its filled states, over all its element's atoms, and its marks are the means around their 10% and 90% points. Its count includes its share of the bonds, so a formally empty shell has one too.", "What a shell has below the lowest energy that is counted, as in the 2s bands of N, O and F, is left out, so its count can be short.", "Energies are from the Fermi level, and states are counted down to −12 eV. A shell may have gaps between its marks, so its centre is a mean and needn't be a level. Weight in a distant band can pull a mark far out, and the centre too.", "Densities of states are of both spins, and are converged to about 5%, except beside narrow peaks and in dips. Those at the Fermi level are averaged over about 0.1 eV, so beside a steep edge they take in its tail.", "The rest of the states lies in shells that aren't named, such as most elements' outer s, or in no orbital, as between the atoms. Most metals' empty p shells aren't projected on, so their neighbours' counts and shares take in part of that weight."], "values": {"filled_shells": {"Zr 4d": {"electrons_per_atom": 2.6, "centre_eV": -2.68, "lower_mark_eV": -5.8, "upper_mark_eV": -0.4}, "N 2p": {"electrons_per_atom": 4.1, "centre_eV": -5.04, "lower_mark_eV": -6.2, "upper_mark_eV": -3.7}}, "states_at_the_fermi_level_per_eV_per_atom": 0.4, "mean_states_per_eV_per_atom_in_ranges_from_the_fermi_level": {"−1.5 to 0 eV": 0.58, "−0.3 to 0 eV": 0.5, "0 to 0.3 eV": 0.35, "0 to 1.5 eV": 0.38}, "shares_at_the_fermi_level_percent": {"Zr 4d": 77, "N 2p": 10, "the rest": 13}, "states_at_the_fermi_level_per_eV_per_atom_of_its_element": {"Zr 4d": 0.51, "N 2p": 0.1}}, "structure": {"cell": {"a": 3.266, "c": 23.648}, "sites": [["Zr", "3a", 0, 0, 0], ["Zr", "6c", 0, 0, 0.2222], ["N", "6c", 0, 0, 0.3885]], "relaxed_in": "r²SCAN", "starting_structure": "a calculated one from the Alexandria database"}, "ground_state": {"method": "r²SCAN", "program": "our DFT code", "energy_above_hull_meV_per_atom": 14, "magnetic_order": "none"}, "notes_on_the_results": {"notes": ["Within 1.5 eV of the Fermi level the density of states, per eV and atom and averaged over about 0.1 eV, is highest (0.80) at −0.90 eV. It stays above half of that from −1.38 to +0.03 eV. Within 1.5 eV of the Fermi level it is lowest (0.31) at the lower end of that range."]}, "run_times": {"this_property": ["Our DFT code, r²SCAN single point with density of states (5 atoms, 13×13×13 k-mesh, 23×23×23 k-mesh for the density of states): 15 s on 16 vCPUs (AMD EPYC)."]}}